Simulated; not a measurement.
{"formula": "ScSnO2F", "space_group": "P4mm", "property": "dielectric response", "method": {"name": "r²SCAN perturbation theory, at 0 K", "program": "dft", "known_error": "In our tests against measurements, in r²SCAN, electronic permittivities under 5, in transition metals' compounds, were typically 10% off (4 crystals), and static ones from 20 to 40 were 16% off (20, mostly measured at room temperature)."}, "notes": ["The indices and the reflectance, at normal incidence, hold well below the gap and above the vibrations, and the polarisability is by Clausius and Mossotti's relation. A single permittivity is a mean over directions, and the single index and the reflectance follow from the mean electronic permittivity. The principal indices are listed lowest first, and the birefringence is their spread.", "Tensors have x along a and y in the plane of a and b, and a Born tensor is that of the atom at its site's listed position, with a row for each direction of the field.", "The listed frequencies are harmonic, at Γ and transverse, with each degenerate set given once. Stability away from Γ wasn't calculated.", "The static permittivity is for a cell that keeps its shape, so it leaves out any part from a piezoelectric strain.", "The values leave out spin–orbit coupling.", "The remaining notes are on the crystal's structure and ground state.", "The gap in r²SCAN is typically 20 to 30% too narrow, by our tests."], "caution": "Some of these results are doubtful; see the notes after them.", "structure": {"cell": {"a": 3.947, "c": 4.719}, "sites": [["Sc", "1a", 0, 0, 0], ["Sn", "1b", 0.5, 0.5, 0.3815], ["O", "2c", 0.5, 0, 0.1313], ["F", "1a", 0, 0, 0.5843]], "relaxed_in": "r²SCAN", "starting_structure": "a calculated one from the Open Quantum Materials Database"}, "values": {"static_permittivity": 27.0, "electronic_permittivity": 4.44, "ionic_permittivity": 22.6, "refractive_index": 2.11, "principal_refractive_indices": [2.005, 2.155, 2.155], "birefringence": 0.15, "reflectance_below_the_gap": 0.127, "electronic_polarisability_Å3_per_formula_unit": 9.37, "static_permittivity_tensor": [[36.6, 0, 0], [0, 36.6, 0], [0, 0, 7.75]], "electronic_permittivity_tensor": [[4.65, 0, 0], [0, 4.65, 0], [0, 0, 4.02]], "born_charges_e": [{"site": "Sc", "mean": 3.93, "tensor": [[4.09, 0, 0], [0, 4.09, 0], [0, 0, 3.6]]}, {"site": "Sn", "mean": 3.04, "tensor": [[3.63, 0, 0], [0, 3.63, 0], [0, 0, 1.87]]}, {"site": "O", "mean": -2.67, "tensor": [[-3.21, 0, 0], [0, -3.1, 0], [0, 0, -1.71]]}, {"site": "F", "mean": -1.62, "tensor": [[-1.41, 0, 0], [0, -1.41, 0], [0, 0, -2.04]]}], "infrared_active_frequencies_cm-1": [108, 191, 217, 287, 398, 471, 530], "permittivity_that_each_adds": [15.3, 0.14, 0.07, 5.22, 0.98, 0.2, 0.72], "other_optical_frequencies_cm-1": [314], "highest_polar_longitudinal_frequency_cm-1": 653}, "ground_state": {"method": "r²SCAN", "program": "dft", "energy_above_hull_meV_per_atom": 128, "magnetic_order": "none"}, "notes_on_the_results": {"notes": ["The k-mesh may be coarse for the vibrations. It wasn't refined further, since a small error in their forces would change the static permittivity by under 4%.", "Of the 22.6 that the ions add to the mean permittivity, 15.3 comes from the vibration at 108 cm⁻¹ (kinetic energy 39% Sn, 36% F and 15% O) and 5.22 from that at 287 cm⁻¹ (67% O and 31% Sc). The polar vibrations' mean frequency, weighted by what each adds and taken over inverse squares, is 128 cm⁻¹.", "The lowest optical vibration's kinetic energy is 39% Sn, 36% F and 15% O, and the highest one's 91% O."]}, "run_times": {"this_property": ["r²SCAN DFPT Γ-point phonons, permittivity and Born charges with their ground state (5 atoms, 128 k-points, further k-points of its own for the field's response): 36 s on 4 vCPUs (Intel Xeon)."]}}